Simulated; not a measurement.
{"formula": "Gd3Y13O24", "space_group": "C2", "property": "electric field gradients and quadrupole couplings", "method": {"name": "r²SCAN", "program": "dft", "known_error": "In our tests on 74 crystals, none a known magnet or with a U, 83 quadrupole couplings lay typically 10% from the measured ones, but small ones can be far off, and in four salts with nearly degenerate d orbitals Fe's Mössbauer splittings were mostly 1.6 to 3 times too large."}, "notes": ["The gradients are for atoms at rest. Vzz is the tensor's principal value of largest size. A coupling is the size of eQVzz/h, for the isotope's tabulated quadrupole moment Q (Stone, IAEA, INDC(NDS)-0833, 2021). A site's number counts its element's sites in the structure's order.", "Spin–orbit coupling is left out, which can move the gradients at and beside Gd. In our tests it moved some heavy elements' by next to nothing, and Bi's in Bi₂Se₃ by over half.", "The gradient at Gd1 and Gd2 is less sure than the known error says: in our tests on three metals, Gd's was 0.4 to 1.6 times the measured one.", "The gradients are those of the magnetic state, whose order, uneven filling of the orbitals or slight distortion can give a site a gradient or an asymmetry that the structure's symmetry forbids. Where it makes a site's atoms differ, the largest is given. An NQR line leaves out the hyperfine field of that order, which would split it.", "The remaining notes are on the crystal's structure and ground state.", "The gap in r²SCAN is typically 20 to 30% too narrow, by our tests.", "r²SCAN can choose the wrong magnetic order, or give one to a crystal that really has none."], "caution": "The crystal's structure or ground state is in some doubt; see the notes after the results.", "values": {"sites": {"Gd1": {"Vzz_1e21_V_per_m2": -13.5, "asymmetry": 0.48, "isotope": "155Gd", "quadrupole_coupling_size_MHz": 416, "highest_NQR_line_MHz": 216}, "Gd2": {"Vzz_1e21_V_per_m2": -15.0, "asymmetry": 0.52, "isotope": "155Gd", "quadrupole_coupling_size_MHz": 459, "highest_NQR_line_MHz": 240}, "Y1": {"Vzz_1e21_V_per_m2": -5.87, "asymmetry": 0.58}, "Y2": {"Vzz_1e21_V_per_m2": -6.34, "asymmetry": 0.48}, "Y3": {"Vzz_1e21_V_per_m2": -5.93, "asymmetry": 0.59}, "Y4": {"Vzz_1e21_V_per_m2": 12.2, "asymmetry": 0.04}, "Y5": {"Vzz_1e21_V_per_m2": 12.0, "asymmetry": 0.09}, "Y6": {"Vzz_1e21_V_per_m2": -6.44, "asymmetry": 0.4}, "Y7": {"Vzz_1e21_V_per_m2": -6.43, "asymmetry": 0.41}, "Y8": {"Vzz_1e21_V_per_m2": -6.45, "asymmetry": 0.5}, "O1": {"Vzz_1e21_V_per_m2": 1.48, "asymmetry": 0.49, "Vzz_axis": "at 78° to its shortest bond (to Y)", "isotope": "17O", "quadrupole_coupling_size_MHz": 0.914, "highest_NQR_line_MHz": 0.263}, "O2": {"Vzz_1e21_V_per_m2": 1.52, "asymmetry": 0.47, "Vzz_axis": "at 80° to its shortest bond (to Y)", "isotope": "17O", "quadrupole_coupling_size_MHz": 0.939, "highest_NQR_line_MHz": 0.271}, "O3": {"Vzz_1e21_V_per_m2": 1.45, "asymmetry": 0.45, "Vzz_axis": "at 79° to its shortest bond (to Y)", "isotope": "17O", "quadrupole_coupling_size_MHz": 0.896, "highest_NQR_line_MHz": 0.259}, "O4": {"Vzz_1e21_V_per_m2": 1.39, "asymmetry": 0.48, "Vzz_axis": "at 28° to its shortest bond (to Y)", "isotope": "17O", "quadrupole_coupling_size_MHz": 0.859, "highest_NQR_line_MHz": 0.247}, "O5": {"Vzz_1e21_V_per_m2": 1.36, "asymmetry": 0.53, "Vzz_axis": "at 29° to its shortest bond (to Y)", "isotope": "17O", "quadrupole_coupling_size_MHz": 0.841, "highest_NQR_line_MHz": 0.24}, "O6": {"Vzz_1e21_V_per_m2": 1.29, "asymmetry": 0.52, "Vzz_axis": "at 52° to its shortest bond (to Y)", "isotope": "17O", "quadrupole_coupling_size_MHz": 0.798, "highest_NQR_line_MHz": 0.229}, "O7": {"Vzz_1e21_V_per_m2": 1.38, "asymmetry": 0.49, "Vzz_axis": "at 79° to its shortest bond (to Y)", "isotope": "17O", "quadrupole_coupling_size_MHz": 0.852, "highest_NQR_line_MHz": 0.245}, "O8": {"Vzz_1e21_V_per_m2": 1.35, "asymmetry": 0.61, "Vzz_axis": "at 78° to its shortest bond (to Y)", "isotope": "17O", "quadrupole_coupling_size_MHz": 0.838, "highest_NQR_line_MHz": 0.237}, "O9": {"Vzz_1e21_V_per_m2": 1.36, "asymmetry": 0.48, "Vzz_axis": "at 76° to its shortest bond (to Y)", "isotope": "17O", "quadrupole_coupling_size_MHz": 0.842, "highest_NQR_line_MHz": 0.243}, "O10": {"Vzz_1e21_V_per_m2": 1.36, "asymmetry": 0.5, "Vzz_axis": "at 76° to its shortest bond (to Y)", "isotope": "17O", "quadrupole_coupling_size_MHz": 0.842, "highest_NQR_line_MHz": 0.242}, "O11": {"Vzz_1e21_V_per_m2": 1.39, "asymmetry": 0.56, "Vzz_axis": "at 79° to its shortest bond (to Y)", "isotope": "17O", "quadrupole_coupling_size_MHz": 0.857, "highest_NQR_line_MHz": 0.244}, "O12": {"Vzz_1e21_V_per_m2": 1.35, "asymmetry": 0.58, "Vzz_axis": "at 78° to its shortest bond (to Y)", "isotope": "17O", "quadrupole_coupling_size_MHz": 0.835, "highest_NQR_line_MHz": 0.237}}}, "structure": {"cell": {"a": 15.044, "b": 10.648, "c": 10.641, "beta": 134.94}, "sites": [["Gd", "2a", 0, 0, 0], ["Gd", "4c", 0.2178, 0.5314, 0.968], ["Y", "2a", 0, 0.4981, 0], ["Y", "2b", 0, 0.064, 0.5], ["Y", "2b", 0, 0.5648, 0.5], ["Y", "4c", 0.0017, 0.2825, 0.253], ["Y", "4c", 0.0014, 0.7808, 0.251], ["Y", "4c", 0.2179, 0.0319, 0.4684], ["Y", "4c", 0.2495, 0.7822, 0.7164], ["Y", "4c", 0.2497, 0.281, 0.7818], ["O", "4c", 0.0979, 0.411, 0.7054], ["O", "4c", 0.0978, 0.6519, 0.99], ["O", "4c", 0.0983, 0.9116, 0.4887], ["O", "4c", 0.1, 0.1533, 0.2111], ["O", "4c", 0.1281, 0.1422, 0.7789], ["O", "4c", 0.1291, 0.9189, 0.9773], ["O", "4c", 0.1302, 0.423, 0.2818], ["O", "4c", 0.13, 0.6408, 0.4784], ["O", "4c", 0.1387, 0.3776, 0.0193], ["O", "4c", 0.1389, 0.6848, 0.7581], ["O", "4c", 0.1411, 0.1825, 0.5215], ["O", "4c", 0.1432, 0.8797, 0.2647]], "relaxed_in": "r²SCAN", "starting_structure": "a calculated one from the Materials Project"}, "ground_state": {"method": "r²SCAN", "program": "dft", "energy_above_hull_meV_per_atom": 1, "magnetic_order": "ferrimagnetic", "kind_of_order_is_decided_in_this_method": false}, "notes_on_the_results": {"notes": ["By Löwdin's projections, O1's p orbital along the axis of Vzz holds 1.66 electrons, and the two across it 1.68 each on average; O2's p orbital along the axis of Vzz holds 1.66 electrons, and the two across it 1.68 each on average; O3's p orbital along the axis of Vzz holds 1.67 electrons, and the two across it 1.69 each on average. These counts move charge from anions to cations, so they compare only between sites with like neighbours, and to about 0.03 electron. In our tests an imbalance of under 0.2 electron followed the gradient poorly.", "The remaining notes are on the crystal's structure and ground state.", "The magnetic order is undecided, since the lowest states are too close to rank with confidence."]}, "run_times": {"this_property": ["r²SCAN single point with electric field gradients (40 atoms, 72 k-points, spin-polarised): 3.1 min on 16 vCPUs (AMD EPYC).", "r²SCAN single point (40 atoms, 72 k-points, spin-polarised): 2.8 min on 16 vCPUs (AMD EPYC).", "Together these used 94 vCPU-minutes."]}}